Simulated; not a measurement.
{"formula": "ScRh4Zn8", "space_group": "I4/mmm", "property": "optical response and colour of a metal", "method": {"name": "r²SCAN", "program": "dft", "known_error": "In our tests on 21 metals, its reflectance near 633 nm missed the measured one by 4 percentage points in the median, but by 19 to 28 in copper, TiN and AuAl₂, and in an earlier test by 38 in VN."}, "notes": ["The spectrum is that of independent particles, without local fields or spin–orbit coupling. The free electrons' damping isn't calculated, but taken as 0.1 eV. The transitions between bands are smeared by 0.1 eV, and their lifetimes, which would smooth peaks and dips, are left out.", "A reflectance is a flat surface's at normal incidence, and the colour is that of its mirror reflection in daylight. They and ε are means over polarisations. The film is free-standing and has that mean ε, and the sunlight is AM1.5G. The sphere is far smaller than the wavelength, and a value for a range is a mean over photon energy. The dip is the lowest clear local minimum from 390 to 750 nm, and its place is only rough.", "The lowest plasmon is taken as the first energy at which ε₁ rises through zero with an ε₂ under 2, or under 5 if that zero is sharp. The strongest peak of energy loss can lie far higher. Over 8 eV ε₁ often grazes zero, so the plasmon can be many eV wide, and another zero could have counted. Its energy hasn't been tested against measurement."], "structure": {"cell": {"a": 8.367, "c": 5.591}, "sites": [["Sc", "2a", 0, 0, 0], ["Rh", "8f", 0.25, 0.25, 0.25], ["Zn", "8i", 0.3304, 0, 0], ["Zn", "8j", 0.2761, 0.5, 0]], "relaxed_in": "r²SCAN", "starting_structure": "a guess, made by putting other elements into a known structure and scaling its cell"}, "values": {"unscreened_plasma_energy_of_free_electrons_eV": 4.86, "least_unscreened_plasma_energy_over_polarisations_eV": 3.66, "polarisation_of_plasmon_and_onset": "across c", "lowest_plasmon_eV": 13.45, "interband_onset_eV": null, "reflectance_percent": {"450 nm": 47, "550 nm": 44, "633 nm": 48, "650 nm": 51}, "permittivity_at_633_nm": {"ε1": -1.9, "ε2": 10}, "dip_in_reflectance": {"wavelength_nm": 580, "reflectance_percent": 43}, "interband_ε2": {"0.5 eV": 78, "0.75 eV": 28, "1 eV": 23, "1.25 eV": 17, "1.5 eV": 12, "2 eV": 9.8, "3 eV": 12, "5 eV": 6.5}, "plasmonic_quality_−ε1/ε2_at_633_nm": 0.19, "colour_CIELAB": {"L*": 73, "a*": 2, "b*": -2, "C*": 3}, "sunlight_absorbed_by_an_opaque_piece_percent": 38, "daylight_through_a_10_nm_film_percent": 36, "width_of_hyperbolic_range_eV": 0.0, "absorption_of_a_small_sphere_in_water_um2_per_um3": {"400 to 700 nm": 20, "700 to 1350 nm": 6.2}, "mean_interband_ε2_from_800_to_2500_nm": 25}, "ground_state": {"method": "r²SCAN", "program": "dft", "energy_above_hull_meV_per_atom": 89, "magnetic_order": "none"}, "notes_on_the_results": {"notes": ["The free electrons' plasma energy is 4.86 eV (5.4 across c and 3.7 along c). The plasmon is given for light polarised across c, where the crystal conducts best. That polarisation's ε₁ first rises through zero at 2.15 eV, but with an ε₂ of 12 that is too damped to count as a plasmon. The lowest zero that is sharp, or has little loss, is the plasmon at 13.45 eV.", "Up to 8 eV, the mean ε₂ of the transitions between bands has a local peak of 13 at 2.5 eV. For light polarised across c, the ε₂ of the transitions between bands is already over 1 at 0.3 eV, the lowest energy that is looked at, so no onset is given. A clear window, in which it stays under 1 just above the plasmon, is looked for only where the plasmon lies under 5 eV.", "At 633 nm, by axis, ε is −3.3 + 9.2i across c and 0.97 + 12i along c. Depending on the polarisation, it reflects 50% across c and 43% along c, a contrast of 7 points.", "Between 0.5 and 5 eV, a small sphere of it in water absorbs with its most prominent peak at 1.96 eV, where its cross-section for each volume is 20 μm² per μm³ and ε is −3.2 + 9.2i for the polarisation that absorbs most. By 5 eV that cross-section has risen further, to 67. The sphere's plasmon needs ε₁ near −3.5 and a small ε₂.", "From 4.32 eV to 5.79 eV, ε₁ is negative for one polarisation and positive for another, and that is the widest of several such stretches. But to count as hyperbolic it has to be larger in size than ε₂ in both, and no such range is 0.05 eV wide. Within that stretch it comes nearest at 5.15 eV, where ε is −1.6 + 6.7i across c and 1.7 + 7.2i along c."]}, "run_times": {"this_property": ["r²SCAN single point with independent-particle optics (13 atoms, 320 k-points, 80-point k-mesh for the optics, 175 bands, k·p interpolation between the k-points): 1.7 min on 4 vCPUs (AMD EPYC)."]}}